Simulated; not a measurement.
{"formula": "Sc8Co2Ag", "space_group": "Imm2", "property": "plasma frequency and Fermi velocity", "method": {"name": "r²SCAN", "program": "The DFT code and BoltzTraP2 26.3.1", "known_error": "In our tests on 28 metals, its plasma frequencies missed the measured ones by 13% in the median and were mostly too high, most of all in the magnets Fe and FeSn, at 1.7 and 2.6 times the measured."}, "notes": ["BoltzTraP2 interpolated the bands from 592 irreducible k-points. The sums over the Fermi surface are at 300 K, without spin–orbit coupling. The plasma frequency is Drude's, unscreened. All electrons are taken to have one mean free path λ, which isn't calculated. Correlations that make electrons heavier are left out.", "These are the figures of the magnetic order that is given, and can change much with that order.", "The remaining notes are on the crystal's structure and ground state.", "r²SCAN puts the magnetic metals Cr, Fe and Co too low in energy beside many of their compounds, so one that has been made can seem unstable, most of all where that element is among its competing phases.", "r²SCAN can give a metal moments that are too large, or that the real one lacks, and can choose the wrong order."], "values": {"plasma_frequency_eV": 1.49, "rms_fermi_velocity_1e5_m_per_s": 1.74, "resistivity_times_mean_free_path_1e-16_ohm_m2": 41.3, "lowest_plasma_frequency_eV": 0.86, "highest_plasma_frequency_eV": 2.23, "resistivity_times_mean_free_path_along_best_axis_1e-16_ohm_m2": 19.4, "resistivity_times_mean_free_path_along_worst_axis_1e-16_ohm_m2": 106}, "structure": {"cell": {"a": 4.819, "b": 14.584, "c": 6.339}, "sites": [["Sc", "2a", 0, 0, 0], ["Sc", "2b", 0, 0.5, 0.2179], ["Sc", "4d", 0, 0.1629, 0.6231], ["Sc", "4d", 0, 0.2105, 0.089], ["Sc", "4d", 0, 0.3879, 0.7689], ["Co", "4d", 0, 0.3291, 0.3931], ["Ag", "2a", 0, 0, 0.4209]], "relaxed_in": "r²SCAN", "starting_structure": "a calculated one from the Alexandria database"}, "ground_state": {"method": "r²SCAN", "program": "dft", "energy_above_hull_meV_per_atom": 30, "magnetic_order": "antiferromagnetic"}, "notes_on_the_results": {"notes": ["The plasma frequency is 2.23 eV along a, 0.97 along c and 0.86 along b, with a root mean square of 1.49. On their own k-mesh, these sums have 0.57 states per eV and atom at the Fermi level.", "The resistivity times λ is 19.4 × 10⁻¹⁶ Ω m² along a, 86.4 along c and 106 along b, with a harmonic mean of 41.3."]}, "run_times": {"this_property": ["r²SCAN single point with band energies, 8 runs (22 atoms, 192 k-points, spin-polarised): from 1.7 min (bands at 42 k-points) to 5.7 min (bands at 320 k-points) on 16 vCPUs (AMD EPYC), summing to 35 min.", "BoltzTraP2, band interpolation and Boltzmann transport, 4 runs (22 atoms): from 4 s (26 bands, 42 irreducible k-points) to 7 s (28 bands, 592 irreducible k-points) on 4 vCPUs (AMD EPYC), summing to 22 s.", "Together these used 9.3 vCPU-hours."]}}